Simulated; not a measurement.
{"formula": "La2MnRh3Ge4", "space_group": "P-4m2", "property": "vacancy", "of": {"defect": "Mn vacancy", "charge": 0}, "method": {"name": "r²SCAN supercell, relaxed in a fixed cell", "program": "dft", "known_error": "In 25 pure metals the vacancy's energy was 0.3 eV from the measured one on average and up to 1.1 eV off; no alloy or metallic compound was checked, and of magnetic compounds only two oxides, whose O vacancies were 0.3 and 0.9 eV too high."}, "notes": ["It is in an antiferromagnetic supercell of 60 atoms that repeats every 9.3 Å.", "In the compound the chemical potential of Mn is at most its element's, and wherever it is lower, the vacancy costs less by as much.", "The remaining notes are on the crystal's structure and ground state.", "r²SCAN can give a metal moments that are too large, or that the real one lacks, and can choose the wrong order."], "caution": "The crystal's structure or ground state is in some doubt; see the notes after the results.", "structure": {"cell": {"a": 4.182, "c": 10.756}, "sites": [["La", "2g", 0, 0.5, 0.252], ["Mn", "1a", 0, 0, 0], ["Rh", "1b", 0.5, 0.5, 0], ["Rh", "1c", 0.5, 0.5, 0.5], ["Rh", "1d", 0, 0, 0.5], ["Ge", "2g", 0, 0.5, 0.621], ["Ge", "2g", 0, 0.5, 0.87]], "relaxed_in": "r²SCAN", "starting_structure": "a guess, made by putting other elements into another crystal's structure, and relaxing or resizing it with learned potentials"}, "values": {"formation_energy_with_its_atom_put_in_its_element_eV": 1.03, "the_same_with_no_atom_moved_eV": 1.63, "element_as": "antiferromagnetic δ-Mn (space group Im-3m, lower in r²SCAN than its usual form)", "change_of_net_moment_muB": 3.3}, "ground_state": {"method": "r²SCAN", "program": "dft", "energy_above_hull_meV_per_atom": 4, "magnetic_order": "antiferromagnetic"}, "notes_on_the_results": {"notes": ["Relaxing moves the nearest atoms: 4 Ge by 0.30 Å inwards; 4 Rh by 0.11 Å outwards. The distances that shorten by 0.4 Å or more, to under 3.6 Å, are 4 Ge–Ge from 4.07 to 3.54 Å.", "A learned potential (PET-OMat) gave DFT its first guess, and found no other low minimum by pushing the atoms around this vacancy. From the undistorted crystal, DFT reached the same energy.", "The remaining notes are on the crystal's structure and ground state.", "In its magnetic order, a distortion shifts atoms by up to 0.01 Å, which is averaged out in the structure that is given."]}, "run_times": {"this_property": ["The learned potential PET-OMat, relaxations of a supercell with a vacancy (59 atoms, 1 defect position): 31 s on 16 vCPUs (AMD EPYC).", "r²SCAN relaxation in a fixed cell, 3 runs (18 k-points, spin-polarised): from 3.0 min (59 atoms, 5 steps) to 5.7 min (59 atoms, 6 steps) on 16 vCPUs, summing to 13 min.", "r²SCAN single point, 2 runs (spin-polarised): 3.2 min (59 atoms, 18 k-points) and 11 min (20 atoms, 432 k-points) on 16 vCPUs (Intel Xeon).", "r²SCAN single point (20 atoms, 54 k-points, spin-polarised): 3.5 min on 4 vCPUs (Intel Xeon).", "r²SCAN single point (59 atoms, 144 k-points, spin-polarised): 13 min on 32 vCPUs (Intel Xeon).", "Together these used 15 vCPU-hours.", "Its runs, timed or not, include those on the perfect crystal, but not any shared ones behind its element's energy."]}}